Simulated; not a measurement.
{"formula": "KHgAs", "space_group": "P6_3/mmc", "property": "Seebeck coefficient against doping and temperature", "of": {"carriers": "electrons"}, "method": {"name": "Boltzmann equation at a constant relaxation time, on HSE06's bands with spin–orbit coupling, as our own script fitted them to its levels and r²SCAN's", "program": "The DFT code and BoltzTraP2 26.3.1", "known_error": "In our tests on five undoped semimetals at 300 K, it had the wrong sign in two, and missed the measured coefficients by 8 to 79 μV/K, while it gave another, Fe₂VAl, a false gap of about 1 eV. In later tests with the DFT code on ScAs and WSi₂, whose bands overlap by over 1 eV, it had the right signs, and missed their small coefficients by up to 7 μV/K. In our tests on 16 doped crystals with gaps under 1 eV in r²SCAN, it missed 66 measured coefficients by 20 μV/K in the median, and nine in ten by under 70."}, "notes": ["BoltzTraP2 interpolated the bands from 152 k-points that symmetry leaves distinct, and misses further points near the edges by about 2 meV.", "The undoped values hang on the gap, and the coefficient above all on the assumption that electrons and holes have the same relaxation time.", "Each mass is that of one parabolic band with as many electrons and the same conductivity or Seebeck coefficient. Those are of the electrons alone, and count the undoped crystal's own among them.", "While one sign of carrier conducts, the coefficient depends on how the relaxation time changes with energy, and not on its length. The second set of values has scattering in proportion to the density of states, which in doped crystals missed measurements by more, nearly always falling short, and sometimes had the wrong sign.", "The highest power factor is sought among the dopings of 10¹⁷ to 10²¹ per cm³ that give the coefficient the carriers' own sign, and leave the Fermi level within 0.5 eV of the gap.", "Doping only moves the Fermi level in the static crystal's bands, which is crude at 10²¹ per cm³. Phonon drag and polarons are left out, and whether the crystal can be so doped or so heated isn't calculated."], "caution": "Some of these results are doubtful; see the notes after them.", "structure": {"cell": {"a": 4.54, "c": 9.733}, "sites": [["K", "2a", 0, 0, 0], ["Hg", "2c", "1/3", "2/3", 0.25], ["As", "2d", "1/3", "2/3", 0.75]], "relaxed_in": "r²SCAN+rVV10", "starting_structure": "a measured one from the Crystallography Open Database"}, "values": {"net_doping_per_cm3": [1e+18, 1e+19, 1e+20, 1e+21], "seebeck_coefficient_microvolt_per_K": {"300 K": [-260, -140, -45, null], "600 K": [-123, -168, -82, null], "900 K": [-103, -125, -108, null]}, "seebeck_coefficient_with_scattering_by_density_of_states_microvolt_per_K": {"300 K": [-250, -96, -25, null], "600 K": [-179, -142, -47, null], "900 K": [-146, -137, -71, null]}, "seebeck_coefficient_by_axis_microvolt_per_K": {"a": {"300 K": [-260, -140, -45, null], "600 K": [-123, -168, -82, null], "900 K": [-103, -126, -108, null]}, "c": {"300 K": [-240, -123, 55, null], "600 K": [-66, -108, 41, null], "900 K": [-10, -26, 24, null]}}, "conductivity_over_relaxation_time_1e18_per_ohm_m_s": {"300 K": [0.33, 2.7, 21, null], "600 K": [2.1, 3.3, 20, null], "900 K": [5.5, 6.2, 20, null]}, "conductivity_over_relaxation_time_by_axis_1e18_per_ohm_m_s": {"a": {"300 K": [0.5, 4.0, 31, null], "600 K": [3.1, 4.9, 30, null], "900 K": [8.2, 9.3, 30, null]}, "c": {"300 K": [0.0096, 0.071, 0.17, null], "600 K": [0.048, 0.07, 0.15, null], "900 K": [0.09, 0.096, 0.13, null]}}, "undoped_seebeck_coefficient_microvolt_per_K": {"300 K": -145, "600 K": -111, "900 K": -99}, "undoped_seebeck_coefficient_with_scattering_by_density_of_states_microvolt_per_K": {"300 K": -311, "600 K": -183, "900 K": -147}, "undoped_seebeck_coefficient_by_axis_microvolt_per_K": {"a": {"300 K": -146, "600 K": -111, "900 K": -100}, "c": {"300 K": -111, "600 K": -54, "900 K": -8}}, "undoped_conductivity_over_relaxation_time_1e18_per_ohm_m_s": {"300 K": 0.17, "600 K": 2.0, "900 K": 5.4}, "undoped_conductivity_over_relaxation_time_by_axis_1e18_per_ohm_m_s": {"a": {"300 K": 0.25, "600 K": 3.0, "900 K": 8.1}, "c": {"300 K": 0.005, "600 K": 0.047, "900 K": 0.09}}, "undoped_carriers_of_each_sign_per_cm3": {"300 K": 4.6e+17, "600 K": 6.3e+18, "900 K": 1.9e+19}, "fermi_level_above_the_conduction_band_bottom_eV": {"300 K": [-0.02, 0.06, 0.25, null], "600 K": [-0.01, 0.03, 0.24, null], "900 K": [0.02, 0.04, 0.22, null]}, "conductivity_mass_in_electron_masses": {"300 K": [0.1, 0.11, 0.13, null], "600 K": [0.11, 0.11, 0.14, null], "900 K": [0.13, 0.13, 0.15, null]}, "seebeck_mass_in_electron_masses": {"300 K": [0.26, 0.26, 0.33, null], "600 K": [0.27, 0.28, 0.31, null], "900 K": [0.29, 0.29, 0.3, null]}, "highest_power_factor_over_relaxation_time_1e10_W_per_m_K2_s": {"300 K": 5.3, "600 K": 15, "900 K": 23}, "doping_at_that_power_factor_per_cm3": {"300 K": 1e+19, "600 K": 5e+19, "900 K": 8e+19}, "seebeck_coefficient_at_that_power_factor_microvolt_per_K": {"300 K": -126, "600 K": -116, "900 K": -118}, "gap_of_these_bands_eV": 0.18}, "ground_state": {"method": "r²SCAN+rVV10", "program": "dft", "energy_above_hull_meV_per_atom": 0, "magnetic_order": "none"}, "notes_on_the_results": {"notes": ["The bands are r²SCAN's, corrected by a fit to HSE06's own levels at 54 k-points. Near the edges the fit misses a point that is left out of it by about 14 meV, on average.", "The bands have a gap of 0.18 eV, against a gap of 0.03 eV in r²SCAN with spin–orbit coupling.", "Within 0.3 eV of their bottom, the conduction bands have minima at Γ (one valley). Near the valence band's top the fit misses one of HSE06's own levels by 51 meV.", "If the real crystal has a gap, even HSE06 may leave it too narrow or closed, since the structure was relaxed without one, which can move the bonds that set it.", "The undoped crystal's own electrons and holes change the coefficient by 10 μV/K or more up to 10¹⁸ per cm³ at 300 K, up to 10¹⁹ at 600 K and up to 10¹⁹ at 900 K, and the second set's often at heavier doping and lower temperature too. Those values hang on the gap, and on giving electrons and holes the same relaxation time.", "A null Seebeck coefficient at one doping is where the Fermi level would lie over 0.5 eV beyond the gap, which wasn't calculated.", "The values without an axis are for grains of all orientations side by side. It can conduct under 5% as well along c as it does at best, so the coefficient there is of little use, and a few carriers of the other sign can set it.", "The remaining notes are on the crystal's structure and ground state.", "Learned potentials relaxed some other structures of this formula and put them higher, and DFT didn't calculate them, so one may still be lower.", "The ground state's bands, in r²SCAN+rVV10, touch or overlap only slightly, and that functional can close a real gap.", "Spin–orbit coupling takes the ground state's density of states at the Fermi level from 0.03 to 0.01 per eV per atom."]}, "run_times": {"this_property": ["r²SCAN single point, 3 runs (6 atoms): from 4 s (256 k-points) to 11 s (605 k-points) on 4 vCPUs (AMD EPYC), summing to 20 s.", "r²SCAN single point with band energies, 3 runs (6 atoms, 324 k-points): from 9 s (bands at 20 k-points) to 12 s (bands at 129 k-points) on 4 vCPUs (AMD EPYC), summing to 31 s.", "r²SCAN single point with band energies (6 atoms, 324 k-points, bands at 361 k-points): 12 s on 16 vCPUs (AMD EPYC).", "r²SCAN+SOC single point with band energies, 6 runs (6 atoms, 405 k-points): from 10 s (bands at 21 k-points) to 15 s (bands at 66 k-points) on 16 vCPUs (AMD EPYC), summing to 68 s.", "Gaussian-process model of a hybrid's correction to the bands, 4 runs: 1 s each on 4 vCPUs (Intel Xeon), summing to 4 s.", "HSE06+SOC single point with band energies, 3 runs (6 atoms, 32 k-points, light settings): from 82 s (bands at 14 k-points) to 1.9 min (bands at 18 k-points) on 16 vCPUs (AMD EPYC), summing to 5.1 min.", "BoltzTraP2, band interpolation and Boltzmann transport (6 atoms, 7 bands, 152 irreducible k-points): 9 s on 4 vCPUs (Intel Xeon).", "BoltzTraP2, band interpolation and search for valleys (6 atoms, 7 bands, 152 irreducible k-points): 7 s on 4 vCPUs (Intel Xeon).", "Together these used 1.8 vCPU-hours."]}}